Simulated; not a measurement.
{"property": "charge levels of a point defect", "host": "bulk 2H-MoS₂", "formula": "MoS2", "space_group": "P6_3/mmc", "defect": "Re on a site of Mo", "symbol": "Re_Mo", "method": "The defects' values and the gaps are calculated by DFT, and not measured. The main ones are the hybrid HSE06's, with r²SCAN's beside them where those were obtained. The program is the DFT code, a plane-wave PAW code, at 420 eV, with one mean-value k-point in each supercell. In every functional the cell is held at the measured lattice, and the host's sites and the distances between them are r²SCAN's. At each charge r²SCAN relaxed many starts in the small cell (sites, bonds made or broken, spins and random moves), and the best of those in the main cell. HSE06 then relaxed the best few at the charges that might be stable, with further starts where a carrier might settle on one atom. Charged cells have Kumagai and Oba's correction (Phys. Rev. B 89, 195205), by our own code, with the static permittivity. Band edges are the perfect crystal's in the same functional, a hybrid's from a coarse mesh plus r²SCAN's change to a fine one, and they aren't shifted to the measured gap. As a check of the size, r²SCAN's lowest structures were relaxed again in the large cell. There is no spin–orbit coupling, dispersion term or vibrational energy. Each run's spin is collinear and fixed. Open shells with no net spin were tried only on dangling bonds in a covalent crystal, or where some moments had turned over by themselves. Holes on separate anions were mostly tried only with parallel spins, so their net spin is undecided.", "known_error": "Against 60 measured levels of pairs, most of them in Si and none a deep one in an oxide, this method's HSE06 missed by 0.09 eV on average and by at most 0.42, so close levels or spins may be in the wrong order, and 14 of the 60 came out metastable or at or beyond a band's edge. Against 18 measured binding energies HSE06 missed by 0.21 eV on average and by at most 0.74, nearly always binding too strongly. Other functionals' values weren't checked against measurements. Levels in wide-gap oxides and nitrides are probably less sure, since they move with the share of exact exchange. The large cell moved about 95% of r²SCAN's levels and bindings by 0.09 eV or less, though it tends to move a layered host's further. Searching 61 defects again, with three times the random moves, found a lower state in HSE06 for 5 of them, by 0.2 to 0.5 eV, and at 7 of 183 stable charges.", "definitions": "Each charge has the lowest sites, shape and spin that were found for it, so a level may join states on unlike sites. Levels are thermodynamic. Stable charges, structures and unlabelled values are HSE06's. A level at or just beyond an edge is of a localised state, and may lie inside the real gap, above all where HSE06's is too narrow. Another functional's values are for the same charges, from its own valence band, and may lie outside its own gap. They're left out where no such state was obtained in it, or its lowest isn't counted. A state isn't counted if a carrier has over 30% of its weight spread on the far half of the atoms, so shallow, hydrogen-like levels are missing, and such a donor or acceptor shows as charged across the gap. Nor is one in which the host breaks down at an extreme charge, by joining its anions with more holes than the parts bring or by further atoms leaving their sites, though most that have a milder charge's shape do count, as do most pairs with v_O at +2. Such states weren't searched in full. A state's energy is its cell's less the perfect cell's, with its electrons exchanged at the valence band's top and no reservoir for its atoms. Its nearest atoms are in Å from its middle. An atom's moment is the spin in its share of the cell, which can be a neighbour's dangling bond's. A small v is a vacancy.", "notes_with_values_in_HSE06_unless_they_name_another_method": ["Some of these results are doubtful; see the notes after them."], "band_gap_eV": {"HSE06": 1.44, "r2SCAN": 1.0}, "stable_charges_in_HSE06": [1, 0], "charge_transition_levels": [{"transition": "(+1/0)", "above_valence_band_eV": {"HSE06": 1.01, "r2SCAN": 0.81, "r2SCAN_in_the_large_cell": 0.82}, "below_conduction_band_in_HSE06_eV": 0.43}], "levels_at_or_just_beyond_an_edge_in_HSE06": [{"transition": "(0/-1)", "above_valence_band_eV": {"HSE06": 1.45, "r2SCAN": 1.12, "r2SCAN_in_the_large_cell": 1.13}, "below_conduction_band_in_HSE06_eV": -0.01}], "states": [{"method": "HSE06", "charge": 1, "stable_for_fermi_levels_eV": [0.0, 1.01], "net_spin_μB": 0, "structure": "One Re lies on a 6-fold site of Mo, with 6 S at 2.37 Å.", "energy_eV": {"HSE06": -5910.287}, "of_which_Kumagai_Oba_correction_eV": 0.156, "nearest_atoms": ["Re 0.00 0.00 0.00", "S 0.00 1.81 -1.53", "S -1.57 -0.91 -1.53", "S -1.57 -0.91 1.53", "S 1.57 -0.91 -1.53", "S 1.57 -0.91 1.53", "S 0.00 1.81 1.53", "Mo 1.58 2.74 0.00", "Mo -1.58 2.74 0.00", "Mo -1.58 -2.74 0.00", "Mo 1.58 -2.74 0.00", "Mo -3.16 0.00 0.00", "Mo 3.16 0.00 0.00"]}, {"method": "HSE06", "charge": 0, "stable_for_fermi_levels_eV": [1.01, 1.44], "net_spin_μB": 1, "structure": "One Re lies on a 6-fold site of Mo, with 6 S at 2.34 to 2.39 Å. Its largest moments, in μB, are 0.49 on Re, 0.20 on Mo and 0.17 on Mo.", "energy_eV": {"HSE06": -5909.28}, "of_which_Kumagai_Oba_correction_eV": 0, "nearest_atoms": ["Re 0.00 0.00 0.00", "S -1.51 -0.88 -1.56", "S -1.51 -0.88 1.56", "S 1.67 -0.80 1.50", "S 1.67 -0.80 -1.50", "S 0.15 1.85 -1.50", "S 0.15 1.85 1.50", "Mo -3.06 0.05 0.00", "Mo -1.49 -2.68 0.00", "Mo 1.69 -2.66 0.00", "Mo -1.46 2.80 0.00", "Mo 3.34 0.11 0.00", "Mo 1.76 2.85 0.00"]}, {"method": "HSE06", "charge": -1, "stable_for_fermi_levels_eV": null, "net_spin_μB": 0, "structure": "One Re lies on a 6-fold site of Mo, with 6 S at 2.32 to 2.41 Å and 2 Mo at 2.96 Å.", "energy_eV": {"HSE06": -5907.834}, "of_which_Kumagai_Oba_correction_eV": 0.114}], "search": {"charges_tried": [-3, -2, -1, 0, 1, 2, 3], "r2SCAN_relaxations_in_the_small_cell": 365, "r2SCAN_relaxations_in_the_main_cell": 13, "HSE06_relaxations": 3}, "host_crystal": {"lattice": "measured (Physical Review B 65, 0921051, 2002), with the atoms relaxed in r²SCAN", "primitive_cell_Å": ["3.1690 0.0000 0.0000", "-1.5845 2.7444 0.0000", "0.0000 0.0000 12.3240"], "atoms_Å": ["Mo 0.0000 1.8296 3.0810", "Mo 1.5845 0.9148 9.2430", "S 0.0000 1.8296 7.6898", "S 1.5845 0.9148 4.6342", "S 1.5845 0.9148 1.5278", "S 0.0000 1.8296 10.7962"], "static_permittivity_in_r2SCAN_xx_yy_zz": [14.9, 14.9, 6.0], "supercells": {"small": {"atoms": 72, "nearest_image_Å": 11}, "main": {"atoms": 120, "nearest_image_Å": 12.7, "matrix": [[4, 0, 0], [0, -1, -1], [3, 5, 0]], "k_point": [0.23, 0.27, 0.25]}, "large": {"atoms": 240, "nearest_image_Å": 17.6}}}, "notes_on_the_results": {"notes_with_values_in_HSE06_unless_they_name_another_method": ["HSE06's donor level of Re_Mo is probably too deep, since a review's effective-mass estimate (Krasheninnikov and others, Beilstein J. Nanotechnol. 17, 454) is 0.1 to 0.2 eV for the ionisation of such dopants in bulk crystals like MoS₂."]}, "run_times": ["search of many r²SCAN relaxations, four at a time, in the small cell, 7 runs (72 atoms): 784 to 4,128 s each on 16 vCPUs (AMD EPYC).", "r²SCAN relaxation, in the main cell, 14 runs: 52 to 259 s each on 8 vCPUs (AMD EPYC).", "HSE06 band edges, in the primitive cell (6 atoms): 14 s on 32 vCPUs (AMD EPYC).", "r²SCAN band edges, in the primitive cell, 2 runs (6 atoms): 10 s each on 32 vCPUs (AMD EPYC).", "HSE06 relaxation, in the main cell, 4 runs: 6 to 13 s each on one H100.", "r²SCAN relaxation, in the large cell: 50 s on 32 vCPUs (AMD EPYC).", "r²SCAN relaxation, in the large cell, 3 runs: 6 to 9 s each on one H100."]}